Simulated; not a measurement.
{"material": "TaN on AlAs(001)", "family": "semiconductors under one contact", "design": {"semiconductor": "AlAs", "face": "(001)", "contact": "TaN"}, "name": "TaN on AlAs(001)", "semiconductor": "AlAs", "semiconductor_face": "(001)", "contact": "TaN", "contact_structure": "rock salt", "contact_space_group": "Fm-3m", "spin": "none, so any magnetic order is left out", "terminating_element": null, "segregated_element": null, "method": "Periodic cells of alternating semiconductor and contact, each with two interfaces and its own orientation of the contact, which takes the strain. The learned potential PET-MAD chose each cell's endings and arrangement. Our DFT code then relaxed all but the semiconductor's middle in r²SCAN (PAW, 480 eV). A barrier joins r²SCAN's Fermi level to the bulk's HSE06 band edges through the electrostatic potential in that middle, with spin–orbit coupling in the valence edge. It and the interface energy are means of the cell's two interfaces. The interface energy is against the bulk semiconductor and a bulk supercell of the strained contact that is free to distort, at the chemical potentials given, which are in the middle of any range that is left free, and against the pure element for any added atoms. That supercell has the area in which the cell was searched, and is at least 8 Å thick. The interface energy with no reservoir has each cell at the potentials that favour it least, of those that the two crystals allow. A relaxation has settled once its forces are under 0.12 eV/Å and the next step promises under 0.03 eV, or once they are under 0.35 eV/Å and two steps have gained under 0.03 eV.", "check_against_measurements": {"summary": "The calculated electron barriers were compared with 84 published values, for cleanly laid metals and a few silicides on 16 semiconductors, and their difference between two semiconductors under one contact was 0.42 eV off (root mean square), or 0.38 eV without two partly finished cases. Diamond, SiC, GaN and ZnO were then set aside, as their barriers had been 0.6 to 1.2 eV off in separate checks of changing the contact, and on the other eleven it was 0.30 eV off, against 0.58 eV for predicting none, with barriers that were 0.16 eV too low on average, and nearly 0.4 eV on ZnS, ZnTe and CdTe. The difference between two contacts on one III–V crystal was worse than predicting none, and so was that between two nitrides or other such compounds on Si or Ge. On Ge, counting a later comparison, six of the seven contacts that were calculated under 0.35 eV measure 0.49 to 0.60. The ordered alloys, InAs, GaSb, AlSb, AlP, BP, BAs, BeTe, CdSe, the polar faces of CdS, compound contacts on any of these but Si and Ge, hole barriers, interface energies and the effect of changing the face are unchecked.", "properties": {"electron barrier": {"bar": "missed, with an error in a change of 0.42 eV, against a bar of 0.40 and 1.50 for predicting no change, once two partly finished cases are counted", "least_change_taken_as_resolved": "0.45 eV"}}, "failed": {"a barrier's change between two contacts on one III–V crystal": "an error in a change of 0.22 eV, against a bar of 0.40 and 0.17 for predicting no change", "a barrier's change between two nitrides or other such compounds on Si or Ge": "an error in a change of 0.36 eV, against a bar of 0.40 and 0.26 for predicting no change"}}, "notes": ["arsenic's chemical potential is against its layers as r²SCAN relaxed them, which lie much further apart than in grey arsenic", "every interface is clean and at 0 K; the search lets the outer 3 to 4 Å of each crystal mix, which for a reactive metal can take up most or all of the contact, as that may be only 11 Å thick", "the search is short and can miss the lowest arrangement, and the barriers have no image lowering or band bending", "the k-mesh is shifted to leave out the zone's centre, so states at a band's very edge aren't sampled; a negative barrier means that the Fermi level lies in the band, and its size is rough", "VASP supplied the band edges' small steps from the k-mesh to the true extrema, and the spin–orbit shift"], "electron_barrier_eV": 1.0, "hole_barrier_eV": 0.99, "hse06_band_gap_eV": 1.99, "interface_energy_J_per_m2": 0.21, "interface_energy_with_no_reservoir_J_per_m2": 1.47, "values_are": "means over the cells", "cells_without_a_result": 0, "barrier_standard_error_eV": 0.13, "barrier_standard_error_is": "from these cells' scatter", "chemical_potentials_against_the_elements_eV": {"Al": -0.63, "As": -0.63, "Ta": -0.96, "N": -0.96}, "cells": [{"contact_face": "(111)", "contact_strains_percent": [1.5, -5.2], "area_angstrom2": 96.7, "formula": "Al54As48N72Ta59", "electron_barrier_eV": 1.13, "hole_barrier_eV": 0.86, "interface_energy_J_per_m2": 0.32, "rough_electron_barriers_at_the_semiconductors_upper_and_lower_faces_from_the_field_in_its_middle_eV": [1.23, 1.03], "k_mesh": [4, 4, 1], "largest_force_eV_per_angstrom": 0.107, "relaxation_settled": true, "thickest_mixed_layer_angstrom": 0.0, "contact_atoms": 131, "contact_atoms_over_3.6_angstrom_from_the_semiconductors": 85, "structure_from_the_learned_potential": {"lattice_angstrom": [[4.014, 8.028, 0.0], [-8.028, 8.028, 0.0], [4.875, 1.113, 38.396]], "species": ["N", "N", "N", "N", "N", "N", "N", "N", "N", "N", "N", "N", "Ta", "Ta", "Ta", "Ta", "Ta", "Ta", "Ta", "Ta", "Ta", "Ta", "Ta", "N", "N", "N", "N", "N", "N", "N", "N", "N", "N", "N", "N", "Al", "Al", "Al", "Al", "Al", "Al", "As", "As", "As", "As", "As", "As", "Al", "Al", "Al", "Al", "Al", "Al", "As", "As", "As", "As", "As", "As", "Al", "Al", "Al", "Al", "Al", "Al", "As", "As", "As", "As", "As", "As", "Al", "Al", "Al", "Al", "Al", "Al", "As", "As", "As", "As", "As", "As", "Al", "Al", "Al", "Al", "Al", "Al", "As", "As", "As", "As", "As", "As", "Al", "Al", "Al", "Al", "Al", "Al", "As", "As", "As", "As", "As", "As", "Al", "Al", "Al", "Al", "Al", "Al", "As", "As", "As", "As", "As", "As", "Al", "Al", "Al", "Al", "Al", "Al", "As", "As", "As", "As", "As", "As", "Al", "Al", "Al", "Al", "Al", "Al", "N", "N", "N", "N", "N", "N", "N", "N", "N", "N", "N", "N", "Ta", "Ta", "Ta", "Ta", "Ta", "Ta", "Ta", "Ta", "Ta", "Ta", "Ta", "Ta", "N", "N", "N", "N", "N", "N", "N", "N", "N", "N", "N", "N", "Ta", "Ta", "Ta", "Ta", "Ta", "Ta", "Ta", "Ta", "Ta", "Ta", "Ta", "Ta", "N", "N", "N", "N", "N", "N", "N", "N", "N", "N", "N", "N", "Ta", "Ta", "Ta", "Ta", "Ta", "Ta", "Ta", "Ta", "Ta", "Ta", "Ta", "Ta", "N", "N", "N", "N", "N", "N", "N", "N", "N", "N", "N", "N", "Ta", "Ta", "Ta", "Ta", "Ta", "Ta", "Ta", "Ta", "Ta", "Ta", "Ta", "Ta"], "cartesian_positions_angstrom": [[-3.868, 4.844, -13.962], [-1.191, 10.392, -13.977], [3.351, 7.586, -13.851], [2.148, 5.003, -13.876], [0.713, 2.334, -13.916], [-2.838, 12.931, -14.032], [-2.535, 7.712, -13.754], [1.82, 10.286, -13.977], [0.576, 7.501, -13.907], [-0.805, 4.905, -13.969], [-4.112, 10.191, -13.926], [-5.469, 7.655, -13.911], [-5.326, 5.806, -12.756], [-2.473, 5.862, -12.742], [-7.131, 8.515, -12.655], [-0.753, 3.037, -12.509], [1.961, 8.513, -12.51], [-5.766, 11.193, -12.686], [-4.36, 13.918, -12.531], [-2.746, 11.147, -12.504], [-3.982, 8.412, -12.356], [0.3, 10.929, -12.411], [0.43, 5.902, -12.409], [-2.288, 4.025, -11.707], [0.777, 4.04, -11.655], [-1.23, 12.05, -11.678], [-4.26, 12.096, -11.681], [-5.627, 9.471, -11.524], [-2.803, 14.642, -11.482], [-2.666, 9.529, -11.403], [2.09, 6.614, -11.394], [-1.007, 6.422, -11.313], [-3.936, 6.62, -11.126], [-0.486, 1.558, -11.029], [0.389, 9.61, -10.944], [-1.368, 9.76, -10.071], [-6.743, 9.865, -10.067], [-5.637, 6.217, -10.015], [-2.29, 6.178, -9.973], [1.974, 9.918, -9.884], [1.97, 6.092, -9.648], [-1.881, 12.021, -8.746], [-2.031, 4.051, -8.601], [-6.078, 11.927, -8.634], [-6.07, 8.075, -8.47], [-1.984, 8.04, -8.428], [1.993, 8.051, -8.28], [-3.925, 11.997, -7.275], [-0.016, 12.071, -7.149], [-0.037, 4.026, -7.145], [-4.034, 8.124, -7.079], [-3.975, 15.993, -6.973], [-0.052, 8.002, -6.954], [0.002, 2.022, -5.685], [-0.002, 5.967, -5.646], [-0.008, 10.079, -5.672], [-4.016, 6.056, -5.712], [-4.007, 10.101, -5.688], [-4.009, 13.941, -5.697], [-2.007, 14.048, -4.257], [-6.021, 10.034, -4.257], [2.007, 6.021, -4.257], [-2.007, 2.007, -4.257], [-2.007, 6.021, -4.257], [-2.007, 10.034, -4.257], [-6.021, 8.028, -2.838], [2.007, 4.014, -2.838], [2.007, 8.028, -2.838], [-2.007, 4.014, -2.838], [-2.007, 8.028, -2.838], [-2.007, 12.041, -2.838], [-4.014, 4.014, -1.419], [-4.014, 8.028, -1.419], [-4.014, 12.041, -1.419], [0.0, 0.0, -1.419], [0.0, 4.014, -1.419], [0.0, 8.028, -1.419], [-4.014, 6.021, 0.0], [-4.014, 10.034, 0.0], [-4.014, 14.048, 0.0], [0.0, 2.007, 0.0], [0.0, 6.021, 0.0], [0.0, 10.034, 0.0], [2.007, 10.034, 1.419], [-2.007, 6.021, 1.419], [-2.007, 10.034, 1.419], [-6.021, 6.021, 1.419], [-6.021, 10.034, 1.419], [2.007, 6.021, 1.419], [-2.007, 4.014, 2.838], [-2.007, 8.028, 2.838], [-2.007, 12.041, 2.838], [-6.021, 8.028, 2.838], [2.007, 4.014, 2.838], [2.007, 8.028, 2.838], [0.0, 0.0, 4.257], [0.0, 4.014, 4.257], [0.0, 8.028, 4.257], [-4.014, 4.014, 4.257], [-4.014, 8.028, 4.257], [-4.014, 12.041, 4.257], [0.004, 1.992, 5.678], [-0.0, 6.032, 5.676], [0.014, 10.022, 5.676], [-4.015, 6.034, 5.679], [-4.021, 10.022, 5.684], [-4.019, 14.06, 5.678], [-1.997, 10.012, 7.084], [-6.024, 6.081, 7.099], [-2.006, 6.051, 7.099], [2.002, 6.031, 7.103], [2.018, 9.994, 7.109], [-6.03, 9.994, 7.117], [-2.004, 12.062, 8.421], [-1.987, 4.01, 8.459], [1.972, 3.997, 8.474], [-2.008, 8.04, 8.57], [2.032, 8.003, 8.586], [-6.027, 8.032, 8.629], [-4.013, 12.036, 9.802], [-4.013, 4.088, 9.809], [-0.017, 3.968, 9.918], [0.011, 7.981, 9.991], [-3.995, 8.082, 10.054], [-4.024, 16.003, 10.101], [-0.049, 10.133, 11.229], [-3.888, 5.985, 11.346], [-3.993, 10.201, 11.382], [-0.046, 5.933, 11.372], [-3.99, 13.853, 11.388], [-0.077, 2.029, 11.452], [-1.853, 13.621, 12.73], [-1.899, 10.516, 12.782], [1.945, 5.526, 12.78], [-2.228, 2.451, 12.788], [-6.032, 10.428, 12.831], [-1.967, 5.781, 13.062], [-1.174, 12.051, 13.874], [1.385, 3.971, 13.932], [-1.907, 4.008, 13.996], [-2.205, 9.402, 14.272], [0.916, 9.42, 14.259], [-5.297, 9.382, 14.295], [-6.493, 6.609, 14.223], [2.439, 6.632, 14.27], [-3.425, 6.618, 14.26], [-0.614, 6.644, 14.281], [-0.226, 1.281, 14.418], [-3.884, 11.997, 14.447], [-3.997, 15.569, 15.179], [0.848, 7.614, 15.133], [-4.926, 7.533, 15.26], [-2.098, 7.664, 15.486], [-0.278, 4.751, 15.335], [-3.507, 4.816, 15.382], [-3.763, 10.248, 15.325], [-0.73, 10.367, 15.441], [-2.328, 12.843, 15.442], [-6.801, 10.344, 15.525], [-5.443, 12.85, 15.516], [-1.64, 2.308, 15.455], [-6.61, 8.42, 16.589], [2.356, 8.517, 16.74], [-1.889, 5.691, 16.574], [-0.47, 8.515, 16.592], [0.977, 5.961, 16.709], [-3.904, 13.87, 16.637], [-5.011, 5.937, 16.764], [-3.728, 8.552, 16.774], [-2.36, 11.171, 16.825], [-5.202, 11.069, 16.782], [0.838, 11.115, 16.747], [-0.332, 3.202, 16.923], [-3.942, 12.194, 18.068], [-2.076, 9.339, 17.915], [-0.612, 6.813, 17.964], [1.267, 4.122, 17.927], [-5.33, 9.392, 18.078], [-3.393, 6.711, 17.9], [-1.923, 4.142, 18.088], [-0.064, 1.316, 17.978], [-6.646, 6.808, 18.055], [-0.721, 12.104, 17.902], [0.749, 9.424, 18.066], [2.588, 6.697, 17.946], [-2.286, 12.978, 19.197], [-0.85, 10.471, 19.344], [1.008, 7.58, 19.211], [-5.514, 13.101, 19.461], [-3.669, 10.265, 19.171], [-2.152, 7.722, 19.438], [-0.302, 5.009, 19.183], [-6.853, 10.49, 19.376], [-4.976, 7.563, 19.209], [-3.5, 5.103, 19.415], [-1.641, 2.235, 19.204], [-4.204, 15.764, 19.446], [-5.219, 11.223, 20.556], [-3.782, 8.642, 20.668], [-1.854, 5.868, 20.583], [-0.419, 3.347, 20.634], [-6.56, 8.603, 20.521], [-5.086, 5.985, 20.687], [0.815, 11.239, 20.523], [2.248, 8.661, 20.685], [-3.862, 13.914, 20.546], [-2.448, 11.356, 20.634], [-0.525, 8.634, 20.506], [0.927, 5.974, 20.704], [-3.963, 12.245, 22.028], [-2.159, 9.52, 21.764], [-0.665, 7.058, 21.967], [1.21, 4.05, 21.858], [-5.326, 9.605, 22.019], [-3.422, 6.805, 21.822], [-1.962, 4.185, 22.034], [-0.136, 1.493, 21.782], [-6.691, 6.991, 21.992], [-0.804, 12.11, 21.752], [0.69, 9.64, 22.021], [2.576, 6.844, 21.817], [-6.894, 10.405, 23.35], [-5.04, 7.718, 23.137], [-3.559, 5.115, 23.199], [-1.682, 2.324, 23.242], [-4.228, 15.932, 23.327], [-2.325, 13.155, 23.107], [-0.881, 10.522, 23.27], [0.984, 7.777, 23.18], [-5.543, 13.224, 23.178], [-3.712, 10.372, 23.22], [-2.202, 7.906, 23.29], [-0.354, 5.159, 23.055]]}, "structure_relaxed_in_r2scan": {"lattice_angstrom": [[4.014, 8.028, 0.0], [-8.028, 8.028, 0.0], [4.797, 1.092, 38.391]], "species": ["N", "N", "N", "N", "N", "N", "N", "N", "N", "N", "N", "N", "Ta", "Ta", "Ta", "Ta", "Ta", "Ta", "Ta", "Ta", "Ta", "Ta", "Ta", "N", "N", "N", "N", "N", "N", "N", "N", "N", "N", "N", "N", "Al", "Al", "Al", "Al", "Al", "Al", "As", "As", "As", "As", "As", "As", "Al", "Al", "Al", "Al", "Al", "Al", "As", "As", "As", "As", "As", "As", "Al", "Al", "Al", "Al", "Al", "Al", "As", "As", "As", "As", "As", "As", "Al", "Al", "Al", "Al", "Al", "Al", "As", "As", "As", "As", "As", "As", "Al", "Al", "Al", "Al", "Al", "Al", "As", "As", "As", "As", "As", "As", "Al", "Al", "Al", "Al", "Al", "Al", "As", "As", "As", "As", "As", "As", "Al", "Al", "Al", "Al", "Al", "Al", "As", "As", "As", "As", "As", "As", "Al", "Al", "Al", "Al", "Al", "Al", "As", "As", "As", "As", "As", "As", "Al", "Al", "Al", "Al", "Al", "Al", "N", "N", "N", "N", "N", "N", "N", "N", "N", "N", "N", "N", "Ta", "Ta", "Ta", "Ta", "Ta", "Ta", "Ta", "Ta", "Ta", "Ta", "Ta", "Ta", "N", "N", "N", "N", "N", "N", "N", "N", "N", "N", "N", "N", "Ta", "Ta", "Ta", "Ta", "Ta", "Ta", "Ta", "Ta", "Ta", "Ta", "Ta", "Ta", "N", "N", "N", "N", "N", "N", "N", "N", "N", "N", "N", "N", "Ta", "Ta", "Ta", "Ta", "Ta", "Ta", "Ta", "Ta", "Ta", "Ta", "Ta", "Ta", "N", "N", "N", "N", "N", "N", "N", "N", "N", "N", "N", "N", "Ta", "Ta", "Ta", "Ta", "Ta", "Ta", "Ta", "Ta", "Ta", "Ta", "Ta", "Ta"], "cartesian_positions_angstrom": [[-3.841, 4.845, -13.907], [-1.228, 10.456, -13.933], [3.35, 7.782, -13.758], [2.11, 5.086, -13.796], [0.7, 2.366, -13.826], [-2.798, 12.961, -13.981], [-2.572, 7.733, -13.719], [1.911, 10.357, -13.965], [0.566, 7.547, -13.856], [-0.766, 4.945, -13.9], [-4.105, 10.311, -13.892], [-5.359, 7.722, -13.896], [-5.304, 5.882, -12.795], [-2.424, 5.898, -12.723], [-7.002, 8.505, -12.729], [-0.832, 3.139, -12.433], [1.748, 8.677, -12.455], [-5.737, 11.301, -12.736], [-4.35, 13.95, -12.581], [-2.714, 11.274, -12.445], [-3.963, 8.527, -12.242], [0.308, 10.96, -12.486], [0.449, 5.926, -12.371], [-2.325, 4.123, -11.639], [0.767, 4.08, -11.592], [-1.249, 12.19, -11.605], [-4.247, 12.186, -11.623], [-5.623, 9.511, -11.522], [-2.793, 14.71, -11.514], [-2.638, 9.6, -11.366], [2.103, 6.699, -11.427], [-0.986, 6.478, -11.284], [-3.908, 6.722, -11.162], [-0.531, 1.598, -11.073], [0.385, 9.617, -10.92], [-1.323, 9.799, -10.048], [-6.771, 9.952, -10.098], [-5.66, 6.146, -10.071], [-2.27, 6.184, -9.967], [1.944, 9.925, -9.848], [2.001, 6.109, -9.696], [-1.877, 12.01, -8.7], [-2.03, 4.062, -8.58], [-6.067, 11.945, -8.63], [-6.084, 8.072, -8.546], [-1.99, 8.061, -8.435], [2.002, 8.043, -8.287], [-3.934, 11.989, -7.242], [-0.009, 12.076, -7.111], [-0.018, 4.031, -7.13], [-4.061, 8.123, -7.114], [-3.954, 15.992, -6.997], [-0.049, 7.997, -6.966], [0.006, 2.016, -5.686], [-0.001, 5.974, -5.637], [-0.005, 10.069, -5.663], [-4.018, 6.071, -5.705], [-4.012, 10.082, -5.683], [-4.009, 13.95, -5.692], [-2.007, 14.048, -4.257], [-6.021, 10.034, -4.257], [2.007, 6.021, -4.257], [-2.007, 2.007, -4.257], [-2.007, 6.021, -4.257], [-2.007, 10.034, -4.257], [-6.021, 8.028, -2.838], [2.007, 4.014, -2.838], [2.007, 8.028, -2.838], [-2.007, 4.014, -2.838], [-2.007, 8.028, -2.838], [-2.007, 12.041, -2.838], [-4.014, 4.014, -1.419], [-4.014, 8.028, -1.419], [-4.014, 12.041, -1.419], [0.0, 0.0, -1.419], [0.0, 4.014, -1.419], [0.0, 8.028, -1.419], [-4.014, 6.021, 0.0], [-4.014, 10.034, 0.0], [-4.014, 14.048, 0.0], [0.0, 2.007, 0.0], [0.0, 6.021, 0.0], [0.0, 10.034, 0.0], [2.007, 10.034, 1.419], [-2.007, 6.021, 1.419], [-2.007, 10.034, 1.419], [-6.021, 6.021, 1.419], [-6.021, 10.034, 1.419], [2.007, 6.021, 1.419], [-2.007, 4.014, 2.838], [-2.007, 8.028, 2.838], [-2.007, 12.041, 2.838], [-6.021, 8.028, 2.838], [2.007, 4.014, 2.838], [2.007, 8.028, 2.838], [0.0, 0.0, 4.257], [0.0, 4.014, 4.257], [0.0, 8.028, 4.257], [-4.014, 4.014, 4.257], [-4.014, 8.028, 4.257], [-4.014, 12.041, 4.257], [0.003, 1.995, 5.675], [0.0, 6.03, 5.672], [0.014, 10.024, 5.673], [-4.014, 6.033, 5.675], [-4.021, 10.024, 5.68], [-4.02, 14.059, 5.675], [-1.997, 10.02, 7.078], [-6.025, 6.073, 7.092], [-2.004, 6.04, 7.093], [2.001, 6.025, 7.101], [2.018, 10.002, 7.104], [-6.029, 10.003, 7.112], [-2.004, 12.064, 8.42], [-1.988, 4.008, 8.461], [1.976, 4.0, 8.477], [-2.005, 8.038, 8.544], [2.032, 8.005, 8.569], [-6.03, 8.033, 8.609], [-4.007, 12.039, 9.807], [-4.016, 4.086, 9.816], [-0.016, 3.968, 9.921], [0.009, 7.991, 9.963], [-3.99, 8.062, 10.014], [-4.027, 16.009, 10.074], [-0.055, 10.122, 11.224], [-3.884, 5.998, 11.348], [-3.979, 10.169, 11.357], [-0.038, 5.957, 11.365], [-3.985, 13.869, 11.397], [-0.079, 2.019, 11.454], [-1.851, 13.634, 12.725], [-1.917, 10.501, 12.762], [1.949, 5.55, 12.76], [-2.234, 2.458, 12.779], [-6.001, 10.398, 12.785], [-1.938, 5.842, 13.07], [-1.195, 12.055, 13.816], [1.432, 3.969, 13.858], [-1.909, 4.041, 13.976], [-2.202, 9.447, 14.311], [0.909, 9.463, 14.232], [-5.29, 9.406, 14.286], [-6.49, 6.656, 14.204], [2.426, 6.676, 14.252], [-3.403, 6.671, 14.239], [-0.602, 6.675, 14.289], [-0.247, 1.328, 14.422], [-3.878, 12.043, 14.447], [-3.977, 15.604, 15.202], [0.864, 7.665, 15.121], [-4.91, 7.502, 15.289], [-2.08, 7.672, 15.522], [-0.219, 4.757, 15.345], [-3.517, 4.856, 15.367], [-3.787, 10.311, 15.276], [-0.685, 10.453, 15.37], [-2.265, 12.891, 15.422], [-6.822, 10.423, 15.441], [-5.477, 12.914, 15.472], [-1.615, 2.404, 15.436], [-6.611, 8.476, 16.532], [2.364, 8.523, 16.718], [-1.879, 5.742, 16.581], [-0.468, 8.551, 16.559], [0.987, 5.99, 16.767], [-3.917, 13.878, 16.553], [-5.038, 5.971, 16.809], [-3.723, 8.621, 16.727], [-2.339, 11.208, 16.761], [-5.237, 11.085, 16.707], [0.823, 11.109, 16.73], [-0.325, 3.205, 16.926], [-4.012, 12.249, 18.0], [-2.073, 9.378, 17.897], [-0.585, 6.874, 18.026], [1.279, 4.128, 17.961], [-5.392, 9.418, 18.05], [-3.392, 6.786, 17.896], [-1.97, 4.19, 18.049], [-0.051, 1.307, 17.996], [-6.719, 6.847, 18.026], [-0.709, 12.134, 17.914], [0.735, 9.383, 18.072], [2.636, 6.73, 17.999], [-2.347, 13.004, 19.161], [-0.852, 10.506, 19.353], [1.039, 7.59, 19.278], [-5.517, 13.093, 19.483], [-3.721, 10.35, 19.127], [-2.222, 7.781, 19.435], [-0.34, 5.022, 19.172], [-6.851, 10.482, 19.409], [-5.046, 7.625, 19.199], [-3.527, 5.15, 19.402], [-1.668, 2.311, 19.158], [-4.186, 15.823, 19.51], [-5.227, 11.222, 20.631], [-3.843, 8.747, 20.642], [-1.886, 5.908, 20.562], [-0.457, 3.389, 20.634], [-6.543, 8.66, 20.611], [-5.169, 6.005, 20.674], [0.818, 11.286, 20.538], [2.222, 8.776, 20.664], [-3.887, 13.964, 20.567], [-2.507, 11.38, 20.645], [-0.563, 8.67, 20.46], [0.878, 5.948, 20.716], [-3.985, 12.321, 22.054], [-2.182, 9.529, 21.794], [-0.725, 7.082, 21.947], [1.159, 4.094, 21.943], [-5.356, 9.627, 22.122], [-3.512, 6.898, 21.807], [-1.993, 4.231, 22.051], [-0.189, 1.572, 21.891], [-6.702, 6.998, 22.054], [-0.826, 12.153, 21.772], [0.671, 9.668, 22.009], [2.513, 6.892, 21.75], [-6.92, 10.443, 23.496], [-5.053, 7.745, 23.235], [-3.635, 5.221, 23.212], [-1.751, 2.348, 23.332], [-4.319, 15.921, 23.309], [-2.34, 13.163, 23.172], [-0.915, 10.544, 23.29], [0.926, 7.781, 23.135], [-5.55, 13.327, 23.208], [-3.714, 10.448, 23.185], [-2.243, 7.935, 23.314], [-0.417, 5.226, 23.057]]}}, {"contact_face": "(111)", "contact_strains_percent": [5.4, 1.4], "area_angstrom2": 80.6, "formula": "Al40As35N54Ta45", "electron_barrier_eV": 0.87, "hole_barrier_eV": 1.13, "interface_energy_J_per_m2": 0.1, "rough_electron_barriers_at_the_semiconductors_upper_and_lower_faces_from_the_field_in_its_middle_eV": [0.75, 0.99], "k_mesh": [6, 2, 1], "largest_force_eV_per_angstrom": 0.109, "relaxation_settled": true, "thickest_mixed_layer_angstrom": 0.0, "contact_atoms": 99, "contact_atoms_over_3.6_angstrom_from_the_semiconductors": 60, "structure_from_the_learned_potential": {"lattice_angstrom": [[4.014, 4.014, 0.0], [-12.041, 8.028, 0.0], [3.055, -4.832, 34.991]], "species": ["N", "N", "N", "N", "N", "N", "N", "N", "N", "Ta", "Ta", "Ta", "Ta", "Ta", "Ta", "Ta", "Ta", "N", "N", "N", "N", "N", "N", "N", "N", "N", "Al", "Al", "Al", "Al", "Al", "Al", "As", "As", "As", "As", "As", "Al", "Al", "Al", "Al", "Al", "As", "As", "As", "As", "As", "Al", "Al", "Al", "Al", "Al", "As", "As", "As", "As", "As", "Al", "Al", "Al", "Al", "Al", "As", "As", "As", "As", "As", "Al", "Al", "Al", "Al", "Al", "As", "As", "As", "As", "As", "Al", "Al", "Al", "Al", "Al", "As", "As", "As", "As", "As", "Al", "Al", "Al", "Al", "Al", "As", "As", "As", "As", "As", "Al", "Al", "Al", "Al", "Ta", "N", "N", "N", "N", "N", "N", "N", "N", "N", "Ta", "Ta", "Ta", "Ta", "Ta", "Ta", "Ta", "Ta", "Ta", "N", "N", "N", "N", "N", "N", "N", "N", "N", "Ta", "Ta", "Ta", "Ta", "Ta", "Ta", "Ta", "Ta", "Ta", "N", "N", "N", "N", "N", "N", "N", "N", "N", "Ta", "Ta", "Ta", "Ta", "Ta", "Ta", "Ta", "Ta", "Ta", "N", "N", "N", "N", "N", "N", "N", "N", "N", "Ta", "Ta", "Ta", "Ta", "Ta", "Ta", "Ta", "Ta", "Ta"], "cartesian_positions_angstrom": [[1.866, 2.88, -13.922], [-8.096, 8.633, -13.804], [-5.791, 6.533, -13.906], [-1.102, 2.214, -13.84], [-0.475, 5.211, -13.824], [-3.308, 4.245, -13.841], [-11.07, 7.875, -13.897], [-2.509, 7.536, -13.808], [-4.791, 9.604, -13.869], [1.456, 4.802, -12.82], [-8.37, 10.467, -12.763], [-6.251, 8.271, -12.722], [-3.891, 6.082, -12.732], [-0.765, 7.179, -12.546], [0.398, 1.342, -12.527], [-1.533, 3.884, -12.348], [-7.399, 5.012, -12.436], [-5.317, 4.899, -11.603], [-2.901, 2.562, -11.596], [0.231, 3.372, -11.576], [3.142, 4.175, -11.572], [-2.047, 5.711, -11.54], [-9.84, 9.431, -11.507], [-4.544, 7.725, -11.479], [-7.432, 6.814, -11.374], [-7.096, 9.609, -11.229], [-8.492, 8.319, -10.788], [1.855, 3.062, -10.605], [-5.798, 6.36, -10.397], [-3.03, 2.222, -9.737], [-1.623, 6.069, -9.708], [-6.22, 9.885, -9.661], [-6.093, 4.25, -8.646], [-9.846, 8.013, -8.63], [1.92, 4.174, -8.509], [-5.933, 7.872, -8.428], [-2.104, 4.064, -8.432], [0.006, 0.033, -7.227], [-4.156, 4.084, -7.117], [-0.074, 3.994, -7.07], [-3.898, 8.023, -7.076], [-7.969, 7.921, -7.043], [0.017, 1.966, -5.698], [-8.027, 5.977, -5.623], [-8.014, 10.04, -5.759], [-0.02, 6.044, -5.699], [-4.017, 6.037, -5.647], [-6.021, 10.034, -4.257], [-2.007, 6.021, -4.257], [-6.021, 6.021, -4.257], [-10.034, 10.034, -4.257], [-2.007, 2.007, -4.257], [-10.034, 8.028, -2.838], [-2.007, 8.028, -2.838], [-6.021, 8.028, -2.838], [2.007, 4.014, -2.838], [-2.007, 4.014, -2.838], [-4.014, 8.028, -1.419], [0.0, 4.014, -1.419], [-4.014, 4.014, -1.419], [-8.028, 8.028, -1.419], [4.014, 4.014, -1.419], [-8.028, 6.021, 0.0], [0.0, 6.021, 0.0], [-4.014, 6.021, 0.0], [-8.028, 10.034, 0.0], [0.0, 2.007, 0.0], [-2.007, 6.021, 1.419], [2.007, 2.007, 1.419], [-2.007, 2.007, 1.419], [-6.021, 6.021, 1.419], [-6.021, 10.034, 1.419], [-2.007, 8.028, 2.838], [2.007, 4.014, 2.838], [-2.007, 4.014, 2.838], [-6.021, 8.028, 2.838], [-10.034, 8.028, 2.838], [0.0, 4.014, 4.257], [-8.028, 8.028, 4.257], [4.014, 4.014, 4.257], [-4.014, 4.014, 4.257], [-4.014, 8.028, 4.257], [0.01, 6.026, 5.668], [-8.011, 10.024, 5.713], [-0.014, 2.012, 5.682], [-4.03, 6.014, 5.685], [-8.027, 6.024, 5.686], [-1.996, 6.091, 7.052], [-2.019, 2.052, 7.092], [-10.054, 9.979, 7.081], [-6.043, 5.999, 7.126], [-5.986, 10.019, 7.146], [2.068, 4.008, 8.464], [-2.104, 4.119, 8.497], [-5.788, 7.979, 8.546], [-2.045, 7.993, 8.595], [-10.153, 8.035, 8.618], [-0.006, 4.182, 9.686], [-7.897, 8.036, 9.665], [-4.098, 4.362, 10.068], [-3.807, 7.405, 10.346], [-8.267, 11.666, 10.501], [-4.881, 5.844, 11.21], [-9.584, 10.345, 11.348], [-0.716, 1.287, 11.455], [0.021, 4.42, 11.489], [-7.554, 7.967, 11.474], [-3.155, 3.505, 11.508], [-4.261, 8.849, 11.495], [-2.214, 6.765, 11.519], [-10.598, 7.137, 11.527], [-0.506, 6.264, 12.392], [-8.811, 6.578, 12.361], [-1.291, 2.967, 12.497], [-10.781, 9.155, 12.496], [-5.695, 7.481, 12.581], [-6.365, 4.692, 12.532], [-7.914, 9.774, 12.654], [1.886, 4.002, 12.657], [-3.452, 5.335, 12.738], [-2.724, 1.801, 13.783], [-6.032, 9.332, 13.731], [-1.58, 4.846, 13.775], [-3.802, 7.293, 13.804], [0.425, 2.635, 13.861], [-9.29, 8.319, 13.833], [-7.173, 6.22, 13.858], [-8.258, 11.659, 13.822], [-4.855, 3.862, 13.857], [-7.413, 8.095, 14.952], [-4.438, 8.878, 15.12], [-9.689, 10.253, 14.878], [-10.641, 6.981, 15.064], [0.116, 4.481, 15.07], [-0.97, 1.227, 15.052], [-2.207, 6.545, 15.078], [-2.97, 3.614, 14.998], [-5.22, 5.814, 14.864], [-5.793, 7.395, 16.282], [-6.501, 4.488, 16.162], [-8.116, 9.71, 16.313], [-8.735, 6.817, 16.232], [1.812, 3.754, 16.342], [-11.005, 8.918, 16.134], [-0.364, 6.37, 16.227], [-1.189, 3.049, 16.28], [-3.669, 5.241, 16.358], [-9.403, 8.393, 17.604], [-6.134, 9.352, 17.312], [0.498, 2.45, 17.595], [-8.302, 11.607, 17.42], [-1.69, 4.887, 17.324], [-2.662, 1.674, 17.324], [-3.889, 7.167, 17.402], [-4.96, 3.931, 17.64], [-7.138, 6.067, 17.548], [-7.457, 8.022, 18.538], [-4.529, 8.814, 18.75], [-9.661, 10.276, 18.736], [-10.721, 6.947, 18.759], [0.067, 4.39, 18.696], [-1.004, 1.193, 18.634], [-2.32, 6.433, 18.728], [-2.98, 3.485, 18.633], [-5.249, 5.871, 18.68], [-11.172, 8.889, 19.904], [-7.973, 9.612, 19.999], [-1.247, 2.935, 19.97], [1.902, 3.971, 20.029], [-3.583, 5.178, 20.052], [-0.462, 6.284, 19.924], [-5.865, 7.536, 19.972], [-6.616, 4.341, 19.883], [-8.806, 6.723, 19.876]]}, "structure_relaxed_in_r2scan": {"lattice_angstrom": [[4.014, 4.014, 0.0], [-12.041, 8.028, 0.0], [3.007, -4.751, 34.964]], "species": ["N", "N", "N", "N", "N", "N", "N", "N", "N", "Ta", "Ta", "Ta", "Ta", "Ta", "Ta", "Ta", "Ta", "N", "N", "N", "N", "N", "N", "N", "N", "N", "Al", "Al", "Al", "Al", "Al", "Al", "As", "As", "As", "As", "As", "Al", "Al", "Al", "Al", "Al", "As", "As", "As", "As", "As", "Al", "Al", "Al", "Al", "Al", "As", "As", "As", "As", "As", "Al", "Al", "Al", "Al", "Al", "As", "As", "As", "As", "As", "Al", "Al", "Al", "Al", "Al", "As", "As", "As", "As", "As", "Al", "Al", "Al", "Al", "Al", "As", "As", "As", "As", "As", "Al", "Al", "Al", "Al", "Al", "As", "As", "As", "As", "As", "Al", "Al", "Al", "Al", "Ta", "N", "N", "N", "N", "N", "N", "N", "N", "N", "Ta", "Ta", "Ta", "Ta", "Ta", "Ta", "Ta", "Ta", "Ta", "N", "N", "N", "N", "N", "N", "N", "N", "N", "Ta", "Ta", "Ta", "Ta", "Ta", "Ta", "Ta", "Ta", "Ta", "N", "N", "N", "N", "N", "N", "N", "N", "N", "Ta", "Ta", "Ta", "Ta", "Ta", "Ta", "Ta", "Ta", "Ta", "N", "N", "N", "N", "N", "N", "N", "N", "N", "Ta", "Ta", "Ta", "Ta", "Ta", "Ta", "Ta", "Ta", "Ta"], "cartesian_positions_angstrom": [[1.859, 2.774, -13.882], [-8.032, 8.588, -13.829], [-5.833, 6.486, -13.877], [-1.018, 2.189, -13.828], [-0.373, 5.104, -13.83], [-3.405, 4.152, -13.79], [-11.004, 7.846, -13.852], [-2.298, 7.48, -13.708], [-4.742, 9.588, -13.825], [1.565, 4.743, -12.825], [-8.346, 10.402, -12.81], [-6.13, 8.233, -12.722], [-3.812, 6.071, -12.805], [-0.722, 7.13, -12.224], [0.433, 1.28, -12.503], [-1.387, 3.781, -12.39], [-7.359, 4.984, -12.465], [-5.238, 4.866, -11.536], [-2.808, 2.544, -11.587], [0.286, 3.316, -11.513], [3.222, 4.098, -11.52], [-1.982, 5.644, -11.545], [-9.779, 9.377, -11.484], [-4.478, 7.65, -11.46], [-7.388, 6.746, -11.342], [-7.037, 9.539, -11.273], [-8.432, 8.259, -10.821], [1.926, 2.99, -10.587], [-5.745, 6.345, -10.38], [-2.991, 2.239, -9.733], [-1.64, 6.072, -9.676], [-6.145, 9.866, -9.716], [-6.106, 4.236, -8.605], [-9.846, 7.989, -8.638], [1.914, 4.181, -8.517], [-5.935, 7.881, -8.427], [-2.09, 4.065, -8.404], [0.022, 0.023, -7.233], [-4.162, 4.091, -7.097], [-0.053, 3.987, -7.057], [-3.925, 8.046, -7.06], [-7.98, 7.926, -7.06], [0.018, 1.958, -5.694], [-8.027, 5.993, -5.61], [-8.02, 10.041, -5.757], [-0.016, 6.043, -5.69], [-4.018, 6.048, -5.638], [-6.021, 10.034, -4.257], [-2.007, 6.021, -4.257], [-6.021, 6.021, -4.257], [-10.034, 10.034, -4.257], [-2.007, 2.007, -4.257], [-10.034, 8.028, -2.838], [-2.007, 8.028, -2.838], [-6.021, 8.028, -2.838], [2.007, 4.014, -2.838], [-2.007, 4.014, -2.838], [-4.014, 8.028, -1.419], [0.0, 4.014, -1.419], [-4.014, 4.014, -1.419], [-8.028, 8.028, -1.419], [4.014, 4.014, -1.419], [-8.028, 6.021, 0.0], [0.0, 6.021, 0.0], [-4.014, 6.021, 0.0], [-8.028, 10.034, 0.0], [0.0, 2.007, 0.0], [-2.007, 6.021, 1.419], [2.007, 2.007, 1.419], [-2.007, 2.007, 1.419], [-6.021, 6.021, 1.419], [-6.021, 10.034, 1.419], [-2.007, 8.028, 2.838], [2.007, 4.014, 2.838], [-2.007, 4.014, 2.838], [-6.021, 8.028, 2.838], [-10.034, 8.028, 2.838], [0.0, 4.014, 4.257], [-8.028, 8.028, 4.257], [4.014, 4.014, 4.257], [-4.014, 4.014, 4.257], [-4.014, 8.028, 4.257], [0.002, 6.027, 5.662], [-8.011, 10.025, 5.706], [-0.02, 2.013, 5.676], [-4.024, 6.015, 5.674], [-8.028, 6.024, 5.674], [-1.999, 6.071, 7.061], [-2.026, 2.068, 7.09], [-10.056, 9.966, 7.076], [-6.039, 5.988, 7.104], [-5.986, 10.016, 7.136], [2.031, 4.011, 8.432], [-2.142, 4.112, 8.526], [-5.796, 7.966, 8.528], [-2.048, 7.996, 8.57], [-10.146, 8.019, 8.613], [-0.023, 4.179, 9.685], [-7.891, 8.0, 9.674], [-4.158, 4.339, 10.112], [-3.832, 7.473, 10.327], [-8.317, 11.689, 10.478], [-4.915, 5.875, 11.204], [-9.667, 10.38, 11.312], [-0.777, 1.32, 11.398], [0.009, 4.446, 11.481], [-7.584, 8.024, 11.48], [-3.184, 3.566, 11.534], [-4.272, 8.938, 11.454], [-2.231, 6.839, 11.46], [-10.622, 7.155, 11.468], [-0.591, 6.289, 12.478], [-8.875, 6.656, 12.329], [-1.267, 2.974, 12.446], [-10.825, 9.159, 12.438], [-5.678, 7.514, 12.602], [-6.378, 4.812, 12.501], [-7.981, 9.872, 12.66], [1.85, 4.045, 12.659], [-3.37, 5.432, 12.707], [-2.7, 1.914, 13.775], [-6.084, 9.412, 13.719], [-1.526, 4.793, 13.758], [-3.823, 7.382, 13.763], [0.384, 2.648, 13.833], [-9.336, 8.371, 13.807], [-7.236, 6.277, 13.797], [-8.223, 11.766, 13.792], [-4.898, 3.957, 13.82], [-7.441, 8.096, 14.885], [-4.474, 8.895, 15.175], [-9.703, 10.311, 14.806], [-10.673, 7.078, 15.16], [0.206, 4.544, 15.088], [-0.969, 1.268, 15.086], [-2.225, 6.584, 14.985], [-3.016, 3.813, 14.934], [-5.288, 5.888, 14.829], [-5.879, 7.449, 16.261], [-6.557, 4.543, 16.201], [-8.142, 9.647, 16.249], [-8.716, 6.831, 16.174], [1.795, 3.755, 16.343], [-11.039, 8.994, 16.221], [-0.385, 6.456, 16.125], [-1.281, 3.085, 16.264], [-3.664, 5.307, 16.316], [-9.404, 8.37, 17.608], [-6.187, 9.409, 17.27], [0.446, 2.521, 17.714], [-8.35, 11.528, 17.287], [-1.631, 4.975, 17.339], [-2.784, 1.65, 17.356], [-3.966, 7.172, 17.303], [-4.97, 3.94, 17.636], [-7.151, 6.18, 17.64], [-7.442, 8.145, 18.562], [-4.569, 8.751, 18.668], [-9.647, 10.248, 18.722], [-10.789, 6.995, 18.762], [-0.006, 4.406, 18.737], [-0.998, 1.159, 18.589], [-2.398, 6.484, 18.675], [-3.001, 3.548, 18.646], [-5.239, 5.878, 18.658], [-11.157, 8.905, 19.884], [-7.97, 9.66, 20.05], [-1.258, 2.947, 19.975], [1.849, 4.053, 19.982], [-3.54, 5.218, 20.1], [-0.518, 6.35, 19.828], [-5.873, 7.553, 20.01], [-6.672, 4.35, 19.815], [-8.784, 6.67, 19.74]]}}], "notes_on_the_results": {"notes": ["at this strain the contact's ideal crystal is unstable, and distorts in the cell as it does in the bulk; the interface energy is rough, since a thin film needn't distort just as that bulk does, and each 0.03 eV an atom between them is worth about 0.3 J/m², or 31% of a typical 1 J/m²", "the search could add or remove atoms at the chemical potentials given, as if from a reservoir, and the interface energy includes what that gained; had the two crystals been their only source, with pure elements left over, the same cells would give 1.47 J/m², or less if those elements reacted in turn"]}, "run_times": ["structure search with the learned potential PET-MAD, 7 runs (111 to 233 atoms): 577 to 1,212 s each on 16 vCPUs (AMD EPYC).", "r²SCAN relaxation in our DFT code, 2 runs (174 to 233 atoms): 618 to 1,032 s each on 16 vCPUs (AMD EPYC).", "r²SCAN single point in our DFT code (233 atoms): 686 s on 60 vCPUs (AMD EPYC).", "r²SCAN single point in our DFT code (174 atoms): 224 s on 16 vCPUs (Intel Xeon).", "r²SCAN single points of the bulk references in our DFT code (2 atoms): 4 s on 16 vCPUs (AMD EPYC).", "relaxation of the strained bulk contact with the learned potential PET-MAD, 2 runs (2 atoms): 12 to 15 s each on 4 vCPUs (AMD EPYC).", "relaxations of a shaken bulk supercell with the learned potential PET-MAD, 2 runs (72 to 96 atoms): 54 to 77 s each on 16 vCPUs (AMD EPYC, Intel Xeon).", "r²SCAN relaxation of a bulk supercell of the contact in our DFT code, 2 runs (72 to 96 atoms): 172 to 305 s each on 16 vCPUs (AMD EPYC).", "r²SCAN single point of a bulk supercell of the contact in our DFT code, 4 runs (72 to 96 atoms): 108 to 208 s each on 16 vCPUs (AMD EPYC, Intel Xeon)."]}